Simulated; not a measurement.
{"material": "amorphous SiO₂/largely crystalline HfO₂ with an oxide layer of 75% Ta and 25% Dy", "family": "dipole layers between amorphous silica and largely crystalline hafnia", "design": {"dopant": "Dy", "codopant": "Ta", "share": 75}, "added_cations_1e14_per_cm2": {"Dy": 1.81, "Ta": 5.44}, "method": "Learned potentials made this structure. NEP89 quenched the two films, and PET-MAD relaxed them, and then, with every mass set to 25 u, melted the middle of the stack at 5000 K, held it at 3200 K for 4.5 ps, cooled it to 1400 K in 9 ps and then to 100 K, and relaxed it. r²SCAN in our DFT code at 500 eV (PAW, Γ point, dipole correction) then relaxed it for up to 12 steps, towards 0.12 eV/Å. Atoms tagged 0 stayed where the potentials put them, and those tagged 2 moved as one body. The undoped stacks' and crystalline oxides' values were calculated beforehand in our DFT code, with the same PAW files. A threshold shift is the vacuum step of a blank, which is the same stack with a layer of HfO₂, less this stack's. The learned potential is poor for open 4f shells, so it melted Y in place of Dy, and only the DFT relaxation tells the two apart. There Dy is trivalent, with its 4f electrons held in the core, so their levels are left out of the gap.", "check_against_measurements": "This method missed its check: for six elements, differences between mean shifts were 0.32 V off, where 0.25 was allowed and predicting no change gives 0.44. That supports a large change's direction, and not its size. The other quantities are unchecked. Measured with Dy alone, in other stacks: about −0.25 V from a 1 nm cap, of which an unknown share reached the interface (Van Elshocht et al., Journal of Vacuum Science and Technology B 27, 209, 2009).", "limits": "There is no silicon channel, gate metal or fixed charge, and the layer was put at the interface by hand. The potentials have no explicit long-range electrostatics. PET-MAD's energies favour large dipoles more than r²SCAN's do, so it probably exaggerates differences between layers. The slab's free faces can set its gap. The melt's height is fixed by an assumed volume for each oxide, which the added thickness mostly repeats.", "note": "This is one small glass. Its step scatters from glass to glass by 0.6 to 1.2 V, depending on the layer, so only the mean of many is a prediction. A state's shares are as our DFT code divides it among the atoms, and another division would give other shares.", "caution": "Some of these results are doubtful; see the notes after them.", "zero_of_the_shifts": "The blank only adds HfO₂ to HfO₂, which should shift nothing, yet its vacuum step lies 0.26 ± 0.05 V from that of the stack with no layer, for an unknown cause. So the zero of these shifts is unsure by about that much, and those from the blank were mostly more negative than the measured ones. This layer's mean shift is negative from the blank and positive from the stack with no layer, so the calculation doesn't show which way it moves a threshold.", "threshold_shift_of_all_cells_V": {"mean": -0.129, "standard_error": 0.079, "cells": 127, "mean_from_the_stack_with_no_layer": 0.136}, "r2SCAN": {"vacuum_step_hafnia_less_silica_eV": -1.615, "slab_gap_eV": 3.512, "highest_filled_state_shares": {"O": 0.96, "Si": 0.01, "Hf": 0.01, "Dy": 0.01, "Ta": 0.01}, "lowest_empty_state_shares": {"O": 0.41, "Si": 0.0, "Hf": 0.08, "Dy": 0.01, "Ta": 0.51}, "threshold_shift_V": 0.841, "largest_force_left_eV_per_angstrom": 0.111, "dopants": {"Dy": {"effective_coordination_number": 4.9, "oxygen_bond_angstrom": 2.216, "share_of_its_oxygens_on_Si": 0.27, "share_of_its_oxygens_on_Hf": 0.55}, "Ta": {"effective_coordination_number": 4.83, "oxygen_bond_angstrom": 1.927, "share_of_its_oxygens_on_Si": 0.08, "share_of_its_oxygens_on_Hf": 0.76}}, "Si_O_Si_bridges": 45, "oxygens_on_one_Si": 6, "O_O_bonds": 0}, "structure_from_the_learned_potentials": {"cell_angstrom": [10.5, 10.5, 30.0], "elements": "O O O O O O Si O O O O Si O Si O O O O O O Si Si O O O Si O O Si Si O O Si O O O Si Si O O O Si O Si O Si O O O O O Si Si Si O O Si Si O Si O Si O Si O O O Si O O O Si O O O Hf O O O Hf Hf Hf O O O Hf Hf O O O O O O O O O O O Hf O O Hf O Hf O Hf O O Hf Hf O O Hf O O Hf Hf Hf O O O O O Hf Hf Hf O O O O O O Hf O O O Hf Hf O O Hf Hf O O O O Dy O O Ta O O O O O Ta O O O O O Ta O O O O Ta Ta Ta Dy", "tags": "10001101011011010100010001101011110100110100101110011000110110110010001012112222121121221212222111111221211221212112211222212111121221121112221211111111111111111111111111", "positions_angstrom": [[0.511, 4.044, 12.719], [0.661, 9.747, 8.339], [6.392, 0.08, 6.074], [7.056, 6.276, 7.964], [8.858, 0.985, 12.183], [6.562, 4.358, 9.755], [3.548, 4.322, 8.586], [6.884, 3.015, 16.409], [1.014, 5.761, 5.716], [2.183, 8.796, 10.448], [4.911, 6.749, 11.759], [2.032, 4.522, 6.015], [5.929, 4.242, 19.023], [6.355, 9.297, 10.065], [0.21, 8.219, 6.221], [8.595, 2.028, 9.641], [8.786, 9.761, 7.064], [3.609, 5.387, 9.807], [6.623, 9.384, 8.489], [3.448, 2.837, 9.234], [7.683, 5.137, 8.895], [3.364, 9.941, 10.568], [4.848, 4.446, 7.617], [6.923, 8.059, 6.139], [3.56, 4.6, 5.364], [10.186, 6.463, 9.684], [4.816, 4.133, 11.771], [0.083, 6.417, 8.128], [0.72, 9.248, 9.89], [8.781, 2.547, 8.089], [6.982, 7.926, 10.685], [2.628, 5.583, 12.313], [0.097, 7.943, 13.978], [0.235, 6.705, 12.932], [0.452, 0.403, 5.961], [0.742, 1.378, 13.056], [10.4, 6.648, 6.518], [6.131, 1.59, 6.642], [0.697, 5.602, 10.598], [2.536, 5.289, 15.517], [1.228, 3.154, 5.566], [0.454, 2.848, 13.84], [7.602, 1.926, 7.201], [0.953, 1.858, 6.527], [10.194, 8.018, 10.118], [5.069, 4.354, 6.01], [8.727, 5.831, 9.908], [4.794, 9.223, 10.406], [6.993, 2.652, 11.684], [2.431, 1.623, 7.137], [10.278, 2.245, 7.582], [10.274, 0.237, 12.368], [7.87, 1.456, 10.994], [3.51, 1.493, 8.329], [5.62, 2.829, 5.69], [5.017, 1.381, 7.795], [6.533, 6.966, 11.925], [6.398, 4.105, 11.355], [8.871, 6.285, 6.031], [3.952, 5.492, 11.395], [0.264, 10.459, 10.856], [7.275, 6.494, 6.373], [7.104, 5.409, 12.043], [1.004, 5.484, 12.183], [2.263, 4.556, 7.627], [8.531, 4.134, 7.957], [6.948, 0.175, 10.677], [10.399, 9.663, 6.894], [6.222, 5.468, 5.618], [3.064, 0.186, 9.138], [3.961, 8.146, 15.992], [7.186, 9.444, 6.954], [8.236, 5.585, 16.317], [4.009, 10.3, 24.624], [4.021, 9.211, 20.806], [9.211, 8.041, 20.43], [9.246, 2.653, 22.623], [7.506, 7.86, 24.579], [7.512, 10.302, 24.627], [5.757, 3.901, 24.207], [5.667, 2.849, 20.542], [7.508, 1.242, 23.102], [0.805, 7.706, 17.178], [7.442, 9.194, 20.664], [4.007, 2.607, 24.574], [0.477, 0.742, 18.752], [4.012, 6.487, 23.101], [9.259, 0.123, 22.813], [0.27, 4.966, 16.842], [4.006, 5.05, 24.632], [2.462, 10.423, 14.996], [2.252, 2.647, 22.622], [0.512, 5.047, 24.636], [9.254, 7.901, 22.621], [5.761, 0.124, 22.81], [7.494, 4.092, 20.937], [4.661, 5.535, 17.208], [6.602, 8.134, 16.256], [2.141, 3.107, 20.464], [7.648, 6.676, 20.971], [0.449, 4.11, 20.606], [5.761, 9.152, 24.199], [5.754, 2.65, 22.619], [2.027, 3.637, 16.746], [7.507, 5.052, 24.636], [7.637, 0.187, 19.258], [4.11, 1.462, 21.017], [0.502, 2.605, 24.577], [9.256, 3.902, 24.211], [5.71, 8.113, 20.525], [5.76, 5.371, 22.817], [4.082, 6.677, 21.004], [7.509, 6.49, 23.107], [2.558, 4.245, 18.623], [2.34, 1.647, 19.073], [2.262, 9.149, 24.199], [0.512, 6.484, 23.104], [7.3, 6.796, 15.014], [8.906, 6.885, 18.704], [2.268, 7.896, 22.615], [7.501, 2.608, 24.579], [4.016, 7.858, 24.572], [9.26, 5.375, 22.824], [2.34, 7.97, 20.439], [4.008, 1.238, 23.099], [4.092, 5.507, 19.192], [0.486, 7.207, 20.881], [9.473, 9.72, 19.305], [0.748, 10.258, 17.038], [0.517, 7.855, 24.571], [5.183, 0.445, 15.592], [2.26, 5.369, 22.814], [9.26, 9.153, 24.204], [5.33, 1.667, 18.79], [7.352, 1.472, 20.83], [0.51, 10.296, 24.63], [9.324, 3.002, 20.49], [3.703, 0.179, 19.467], [3.977, 4.029, 20.718], [2.257, 0.121, 22.81], [0.508, 1.237, 23.104], [2.258, 3.9, 24.207], [0.579, 2.412, 17.385], [5.761, 7.899, 22.615], [8.812, 4.279, 18.81], [10.19, 9.353, 13.238], [9.088, 3.3, 16.751], [9.041, 1.688, 18.816], [1.81, 9.734, 19.624], [5.531, 1.948, 16.861], [9.455, 7.47, 15.126], [2.913, 7.079, 18.813], [3.903, 2.736, 16.414], [3.574, 9.987, 17.492], [5.958, 6.716, 19.104], [2.05, 9.197, 16.287], [3.32, 0.352, 11.884], [0.383, 1.551, 20.831], [7.115, 7.666, 13.246], [5.554, 5.865, 14.614], [5.641, 9.475, 18.853], [7.429, 5.369, 19.479], [6.921, 0.285, 17.284], [1.846, 2.874, 14.694], [9.648, 2.91, 14.718], [1.479, 8.098, 14.757], [9.892, 6.566, 16.997], [4.074, 6.245, 15.69], [5.431, 9.475, 16.861], [3.19, 1.334, 13.764]]}, "structure_after_r2SCAN": {"cell_angstrom": [10.5, 10.5, 30.0], "elements": "O O O O O O Si O O O O Si O Si O O O O O O Si Si O O O Si O O Si Si O O Si O O O Si Si O O O Si O Si O Si O O O O O Si Si Si O O Si Si O Si O Si O Si O O O Si O O O Si O O O Hf O O O Hf Hf Hf O O O Hf Hf O O O O O O O O O O O Hf O O Hf O Hf O Hf O O Hf Hf O O Hf O O Hf Hf Hf O O O O O Hf Hf Hf O O O O O O Hf O O O Hf Hf O O Hf Hf O O O O Dy O O Ta O O O O O Ta O O O O O Ta O O O O Ta Ta Ta Dy", "tags": "10001101011011010100010001101011110100110100101110011000110110110010001012112222121121221212222111111221211221212112211222212111121221121112221211111111111111111111111111", "positions_angstrom": [[0.558, 4.047, 12.627], [0.661, 9.747, 8.339], [6.392, 0.08, 6.074], [7.056, 6.276, 7.964], [8.828, 0.96, 12.177], [6.556, 4.361, 9.747], [3.548, 4.322, 8.586], [6.8, 3.21, 16.121], [1.014, 5.761, 5.716], [2.17, 8.807, 10.462], [4.938, 6.774, 11.694], [2.032, 4.522, 6.015], [5.838, 4.486, 18.795], [6.346, 9.308, 10.055], [0.21, 8.219, 6.221], [8.597, 2.023, 9.639], [8.786, 9.761, 7.064], [3.612, 5.403, 9.789], [6.623, 9.384, 8.489], [3.448, 2.837, 9.234], [7.683, 5.137, 8.895], [3.365, 9.937, 10.56], [4.848, 4.446, 7.617], [6.923, 8.059, 6.139], [3.56, 4.6, 5.364], [10.184, 6.476, 9.677], [4.826, 4.157, 11.76], [0.083, 6.417, 8.128], [0.713, 9.252, 9.887], [8.781, 2.547, 8.089], [7.01, 7.932, 10.614], [2.657, 5.636, 12.296], [0.101, 7.945, 13.912], [0.239, 6.697, 12.889], [0.452, 0.403, 5.961], [0.716, 1.401, 12.991], [10.4, 6.648, 6.518], [6.131, 1.59, 6.642], [0.735, 5.631, 10.555], [2.437, 5.356, 15.314], [1.228, 3.154, 5.566], [0.448, 2.866, 13.75], [7.602, 1.926, 7.201], [0.953, 1.858, 6.527], [10.178, 8.03, 10.117], [5.069, 4.354, 6.01], [8.734, 5.822, 9.912], [4.789, 9.208, 10.398], [7.008, 2.671, 11.684], [2.431, 1.623, 7.137], [10.278, 2.245, 7.582], [10.265, 0.248, 12.326], [7.857, 1.459, 10.986], [3.51, 1.493, 8.329], [5.62, 2.829, 5.69], [5.017, 1.381, 7.795], [6.558, 6.985, 11.855], [6.408, 4.119, 11.347], [8.871, 6.285, 6.031], [3.973, 5.516, 11.367], [0.246, 10.488, 10.812], [7.275, 6.494, 6.373], [7.114, 5.43, 12.023], [1.037, 5.499, 12.134], [2.263, 4.556, 7.627], [8.531, 4.134, 7.957], [6.915, 0.195, 10.669], [10.399, 9.663, 6.894], [6.222, 5.468, 5.618], [3.064, 0.186, 9.138], [3.881, 8.328, 15.863], [7.186, 9.444, 6.954], [8.099, 5.72, 16.253], [3.898, 10.601, 24.419], [3.928, 9.498, 20.609], [9.085, 8.317, 20.23], [9.134, 2.954, 22.417], [7.394, 8.161, 24.373], [7.4, 10.604, 24.421], [5.645, 4.202, 24.001], [5.568, 3.135, 20.338], [7.397, 1.544, 22.896], [0.65, 7.883, 17.098], [7.313, 9.48, 20.465], [3.895, 2.908, 24.368], [0.36, 0.977, 18.558], [3.9, 6.788, 22.895], [9.147, 0.424, 22.607], [0.183, 5.116, 16.665], [3.894, 5.351, 24.427], [2.284, 10.415, 14.827], [2.14, 2.948, 22.416], [0.4, 5.348, 24.431], [9.142, 8.202, 22.416], [5.649, 0.425, 22.604], [7.381, 4.378, 20.75], [4.517, 5.782, 16.994], [6.518, 8.341, 16.087], [2.058, 3.366, 20.25], [7.509, 6.963, 20.771], [0.359, 4.364, 20.408], [5.65, 9.453, 23.993], [5.643, 2.952, 22.413], [1.955, 3.778, 16.596], [7.395, 5.353, 24.431], [7.496, 0.466, 19.068], [3.984, 1.768, 20.802], [0.39, 2.906, 24.372], [9.144, 4.203, 24.006], [5.602, 8.373, 20.316], [5.649, 5.672, 22.611], [3.962, 6.964, 20.796], [7.397, 6.791, 22.901], [2.449, 4.514, 18.447], [2.254, 1.91, 18.846], [2.151, 9.45, 23.994], [0.401, 6.785, 22.898], [7.185, 6.923, 14.928], [8.759, 7.126, 18.55], [2.156, 8.197, 22.409], [7.39, 2.91, 24.374], [3.904, 8.159, 24.367], [9.148, 5.676, 22.619], [2.233, 8.254, 20.244], [3.897, 1.539, 22.894], [3.98, 5.784, 18.979], [0.374, 7.501, 20.676], [9.34, 9.987, 19.115], [0.656, 10.43, 16.9], [0.405, 8.156, 24.365], [5.025, 0.641, 15.366], [2.148, 5.67, 22.608], [9.148, 9.455, 23.999], [5.342, 1.873, 18.624], [7.266, 1.758, 20.651], [0.398, 10.597, 24.424], [9.225, 3.272, 20.288], [3.606, 0.452, 19.268], [3.892, 4.323, 20.518], [2.145, 0.422, 22.605], [0.396, 1.538, 22.898], [2.146, 4.202, 24.001], [0.455, 2.607, 17.237], [5.65, 8.201, 22.409], [8.739, 4.541, 18.639], [10.222, 9.357, 13.184], [8.986, 3.483, 16.586], [8.894, 1.946, 18.604], [1.717, 10.015, 19.455], [5.502, 2.128, 16.663], [9.4, 7.523, 15.02], [2.836, 7.396, 18.594], [3.842, 2.905, 16.355], [3.467, 10.206, 17.311], [5.846, 6.963, 18.9], [1.946, 9.297, 16.22], [3.349, 0.356, 11.869], [0.277, 1.822, 20.621], [7.143, 7.736, 13.144], [5.44, 6.038, 14.466], [5.54, 9.688, 18.625], [7.325, 5.628, 19.278], [6.8, 0.506, 17.044], [1.826, 2.872, 14.631], [9.631, 2.993, 14.606], [1.474, 8.048, 14.731], [9.786, 6.695, 16.88], [3.91, 6.426, 15.457], [5.309, 9.66, 16.658], [3.224, 1.336, 13.75]]}, "notes_on_the_results": {"known_limit": "Where our DFT code holds a lanthanide's 4f shell in the core, it uses pslibrary's PAW files with an added f projector. That projector was set by agreement with VASP, so a repeat in VASP isn't wholly independent. "}, "run_times": ["melt and quench of 2 cells with the learned potential PET-MAD, 64 runs (170 atoms): 2,599 to 6,915 s each on 4 vCPUs (AMD EPYC, Intel Xeon).", "r²SCAN relaxation in our DFT code, 128 runs (170 atoms): 125 to 1,267 s each on 16 vCPUs (AMD EPYC, Intel Xeon).", "HSE06 single point in our DFT code, 4 runs (170 atoms): 543 to 1,200 s each on 16 vCPUs (AMD EPYC, Intel Xeon)."]}